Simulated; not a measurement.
{"step": "NH3* + Br* → NH2* + HBr*", "face": "Mo(111)", "about": "Part of a network of reactions for the thermal atomic layer deposition of Mo on itself. The slab was cut from the crystal at rev-vdW-DF2's lattice (a = 3.149 Å), and is 9.7 Å thick, with its lowest 50% of atoms held. In rev-vdW-DF2 its surface energy is 8% above that of the lowest face that was tried, (110). In rev-vdW-DF2's tests of this slab with Cl, CO and an adatom, a finer k-mesh than the energies' moved an energy of adsorption by up to 0.03 eV (1.5%), a wider cell (where the site was the same) by 0.010 eV (0.6%), and more held layers by 0.06 eV (3.7%), where the percentages are of those energies' mean size.", "method": "Plane-wave PAW DFT in our DFT code. rev-vdW-DF2 made the structures and vibrations, from starts that learned potentials proposed, and r²SCAN+rVV10, optB88-vdW and RPBE are single points on those structures. optB88-vdW is close kin to rev-vdW-DF2, so their agreement shows little, and RPBE has no dispersion, so it binds large fragments too weakly. A star marks what is adsorbed. Each fragment is alone in its cell on a clean face, where a film that grows is crowded and rough. Energies are electronic, with no zero-point energy unless they say so. The slab is Mo84, with its lowest 42 atoms held, in a cell of 1.20 nm² by 27.5 Å, with a dipole correction. Its k-mesh is 2×2 shifted for structures and 3×3 shifted for energies, which are extrapolated from a Gaussian smearing of 0.2 eV. Each energy had a search for lower electronic states. rev-vdW-DF2's also tested for a magnet, and the other methods have spin only where it found one. Wavenumbers are with the slab held still, so by the reduced mass the stretch of a bond to one of its atoms is too low, by up to about half where that atom is much the lighter. Reactants and products are each at their lowest found, and apart, from runs that aren't among those timed here. Atoms count as bonded within 1.22 times the sum of their covalent radii plus 0.1 Å, and hollows of different stacking aren't told apart.", "search": "The learned potential PET-MAD began 18 scans and 40 guesses with the bonds half made, and refined the lowest, which it also tried at 24 other places. Another learned potential climbed from 32 copies of the lowest tops. DFT tried 2 of the lowest paths, and a lower one may exist. Moves between sites and conformers are taken to be faster than the step. One calculator jumped between all these structures, which is the likely cause of any warning on its trajectory's energy.", "known_errors": ["Against 15 barriers of small molecules on Ru, Rh, Ir and NiAl, derived from measurements (three are those of functionals that match molecular beams, one of them RPBE), the mean absolute error was 0.41 eV (46% of the mean size) in rev-vdW-DF2, 0.50 (55%) in r²SCAN+rVV10, 0.35 (39%) in optB88-vdW and 0.16 (18%) in RPBE. On average rev-vdW-DF2 put the 7 from the gas 0.56 eV (77%) too low, the 5 splittings on the surface 0.29 eV (31%) too low and the 3 recombinations 0.28 eV (22%) too high. In rev-vdW-DF2, 29 differences between them of over 0.2 eV (0.87 on average) were 58% off, and 86% had the right sign. So rev-vdW-DF2 missed our pass mark (0.2 eV and 25%, with differences under 50% off and 85% right in sign). RPBE met it. Trends between faces are barely tested. No measured case had a halogen, a precursor or a large ligand, or was on Mo or a silicide.", "A random 162 steps were searched again on PET-MAD alone, about three times as hard and from another seed. In rev-vdW-DF2 its top was over 0.1 eV lower (about 14% of a typical barrier) in 24, and that much higher in 11. Only 10 of the lower ones were converged saddles that lead to the products, and those were at most 0.5 eV lower.", "As a test of the program alone, VASP made r²SCAN+rVV10 single points on the same structures for 1099 steps of smaller fragments without spin. Its barriers differed from our DFT code's by a mean 0.004 eV (0.6% of their mean size), and by at most 0.03."], "outcome": "The top is a saddle that was converged on DFT's forces, with a negative curvature along its mode. DFT relaxations from its two sides gave the structures before and after it. Those could stop at 0.05 eV/Å, so either may be a shelf and no true minimum.", "top_above_the_reactants_eV": {"rev-vdW-DF2": 2.0, "r²SCAN+rVV10": 2.16, "optB88-vdW": 2.0, "RPBE": 2.05, "range": "0.16 eV, 8% of their mean size (0.16 eV without RPBE)"}, "reaction_energy_eV": {"rev-vdW-DF2": 1.81, "r²SCAN+rVV10": 1.98, "optB88-vdW": 1.8, "RPBE": 1.81, "range": "0.18 eV, 10% of their mean size (0.18 eV without RPBE)", "signs": "agree"}, "rates": {"about": "By transition-state theory, at kT/h over the highest in free energy of the top and the two sides, with no tunnelling, diffusion or count of equivalent paths. Where two fragments meet, a constant is per site, and is to be multiplied by both coverages. The adsorbate's atoms vibrate harmonically on a rigid slab, with imaginary modes and those under 50 cm⁻¹ raised to that, which understates the entropy of what is loosely bound.", "°C": [200, 300, 400], "forward": {"rev-vdW-DF2_zero_point_change_to_the_top_eV": -0.17, "rev-vdW-DF2_prefactor_over_the_top_at_300_°C_per_s": "2.2e+12", "log10_rate_constant_per_s": {"rev-vdW-DF2": [-7.2, -3.7, -1.3], "r²SCAN+rVV10": [-8.9, -5.1, -2.5], "optB88-vdW": [-7.1, -3.7, -1.3], "RPBE": [-7.7, -4.2, -1.7], "range": [1.8, 1.4, 1.2], "range_without_RPBE": [1.8, 1.4, 1.2]}}, "backward": {"rev-vdW-DF2_zero_point_change_to_the_top_eV": -0.02, "rev-vdW-DF2_prefactor_over_the_top_at_300_°C_per_s": "7.2e+12", "log10_rate_constant_per_s": {"rev-vdW-DF2": [11.0, 11.3, 11.6], "r²SCAN+rVV10": [11.1, 11.5, 11.7], "optB88-vdW": [11.0, 11.3, 11.6], "RPBE": [10.5, 11.0, 11.3], "range": [0.6, 0.5, 0.4], "range_without_RPBE": [0.1, 0.2, 0.1]}}}, "in_rev-vdW-DF2": {"apart": {"NH3*": "N to 1 Mo", "Br*": "Br to 3 Mo", "HBr*": "Br to 1 Mo", "NH2*": "N to 2 Mo"}, "along_the_path": {"before": {"eV_against_the_top_on_the_structures_mesh": -2.03, "parting_N1–H3_Å": 1.03, "forming_H3–Br5_Å": 3.38, "bonded": "N to 1 Mo; Br to 3 Mo"}, "top": {"eV_against_the_top_on_the_structures_mesh": 0.0, "parting_N1–H3_Å": 2.07, "forming_H3–Br5_Å": 1.47, "bonded": "N to 2 Mo; Br to 1 Mo"}, "after": {"eV_against_the_top_on_the_structures_mesh": -0.19, "parting_N1–H3_Å": 3.41, "forming_H3–Br5_Å": 1.48, "bonded": "N to 2 Mo; Br to 1 Mo"}}, "at_the_top": {"bonds_to_the_slab_Å": {"N1–Mo(s)": [2.21, 2.23], "Br5–Mo(s)": [2.88]}, "own_bonds_Å": {"N1–H2": 1.03, "N1–H4": 1.03, "H3–Br5": 1.47}, "bader_charge_e": -0.57, "bader_charges_e": {"N1": -1.2, "H2": 0.34, "H3": 0.17, "H4": 0.34, "Br5": -0.21}, "work_function_eV": {"clean": 4.27, "with_it": 3.86}, "d_band_centre_of_the_bonded_atoms_when_clean_eV": -0.15, "largest_move_of_a_slab_atom_Å": 0.11, "wavenumbers_cm-1": "413i 23 55 67 70 299 311 418 529 691 747 1457 2124 3299 3387", "structure_Å": "N1 0.00 0.00 1.45; H2 -0.87 -0.01 1.99; H3 0.50 -1.53 2.75; H4 0.70 0.52 1.99; Br5 0.95 -2.93 2.67; Mo(s) -0.28 0.76 -0.63; Mo(s) 0.56 -1.66 0.11"}}, "run_times": ["a search for a fragment's poses with the learned potential PET-MAD (88 atoms): 239 s on 16 vCPUs (Intel Xeon).", "a search for a step's saddles with the learned potential PET-MAD (89 atoms): 1,641 s on 16 vCPUs (AMD EPYC).", "rev-vdW-DF2 search for a saddle and its ends in our DFT code, with the learned potential PET-MAD choosing the steps, 2 runs (89 atoms): 661 to 926 s each on 16 vCPUs (AMD EPYC).", "rev-vdW-DF2 relaxation of a slab in our DFT code (84 atoms): 71 s on 16 vCPUs (Intel Xeon).", "rev-vdW-DF2 single point on a slab in our DFT code, with a search for lower electronic states, 3 runs (84 to 89 atoms): 73 to 595 s each on 16 vCPUs (AMD EPYC, Intel Xeon).", "r²SCAN+rVV10 single point on a slab in our DFT code, with a search for lower electronic states, 2 runs (84 to 89 atoms): 220 to 788 s each on 16 vCPUs (AMD EPYC, Intel Xeon).", "optB88-vdW single point on a slab in our DFT code, with a search for lower electronic states, 2 runs (84 to 89 atoms): 70 to 119 s each on 16 vCPUs (AMD EPYC, Intel Xeon).", "RPBE single point on a slab in our DFT code, with a search for lower electronic states, 2 runs (84 to 89 atoms): 80 to 228 s each on 16 vCPUs (AMD EPYC, Intel Xeon).", "searches for saddles and their ends with a learned potential, and not DFT (89 atoms): 47 s on one shared H100.", "rev-vdW-DF2 force constants of an adsorbate by finite differences in our DFT code (89 atoms): 1,244 s on 16 vCPUs (Intel Xeon)."]}